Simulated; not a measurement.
{"formula": "ZrAuAl", "space_group": "F-43m", "property": "refractive index and optical absorption", "method": {"name": "r²SCAN by independent particles, moved to HSE06's gap, without excitons, local fields, phonons or spin–orbit coupling", "program": "dft", "known_error": "In our tests on 54 crystals with direct gaps over 1.2 eV, it missed the refractive index measured below the gap by 3% on average, while Abbe numbers were about a quarter too high, and absorption near the edge was often only half the measured."}, "notes": ["The remaining notes are on the crystal's structure and ground state.", "In an intermetallic compound, boride, carbide or silicide of a transition metal, the gap in r²SCAN can be too wide as well as too narrow.", "With spin–orbit coupling a gap in r²SCAN is usually too narrow, so it needn't be nearer the real one than the gap without."], "caution": "Some of these results are doubtful; see the notes after them.", "structure": {"cell": {"a": 6.292}, "sites": [["Zr", "4a", 0, 0, 0], ["Au", "4c", 0.25, 0.25, 0.25], ["Al", "4b", 0.5, 0.5, 0.5]], "relaxed_in": "r²SCAN", "starting_structure": "a calculated one from the Alexandria database"}, "values": {"refractive_index_at_long_wavelengths": 4.39, "electronic_permittivity": 19.3, "refractive_index_at_589_nm": 5.45, "abbe_number": null, "onset_of_direct_absorption_at_1_per_μm_eV": 0.87, "onset_above_band_gap_eV": 0.01, "onset_of_direct_absorption_at_10_per_μm_eV": 1.31, "direct_absorption_at_589_nm_per_μm": 41, "efficiency_of_an_ideal_solar_cell_0.5_μm_thick_by_direct_absorption_percent": 27.7}, "ground_state": {"method": "r²SCAN", "program": "dft", "energy_above_hull_meV_per_atom": 28, "magnetic_order": "none"}, "notes_on_the_results": {"notes": ["Every transition is moved up by 0.12 eV, which makes the least direct gap 0.86 eV, as in HSE06. That is also its band gap.", "The transition across r²SCAN's least direct gap, at X, is allowed: its Kane energy 2|p|²/m is 1.51 eV, as a mean over polarisations. That is summed over the 2 transitions within about 0.03 eV of the lowest.", "Up to 8 eV, the mean ε₂, smoothed by 0.1 eV, has peaks of 30 at 2.4 eV and 11 at 5.5 eV.", "Light of 589 nm lies above the direct gap, so the index there is the real part of a complex one, which we haven't tested and which can change fast with the wavelength. The index doesn't rise from 656 nm to 486, where it is 5.25 and 4.07, so it has no Abbe number.", "Sunlight (AM1.5G) offers 52.1 mA/cm² above the band gap of 0.86 eV, of which a film 500 nm thick on a mirror, with no reflection at its front, absorbs 52.0. With only the radiative loss of a perfect absorber with that gap, a film's efficiency would be 27.7%.", "Spin–orbit coupling, which is left out, narrows the least direct gap by 0.12 eV, and may move the onsets by as much.", "The onsets share the error of HSE06's gap. In our tests on 27 semiconductors to which it gave under 1 eV, HSE06 missed the measured gap by 0.2 eV on average.", "The remaining notes are on the crystal's structure and ground state.", "The crystal lies 28 meV per atom above another structure of this formula, one from Alexandria in space group Pnma."]}, "run_times": {"this_property": ["HSE06 single point with band energies (3 atoms, 6×6×6 k-mesh, bands at 2 k-points): 9 s on 16 vCPUs (Intel Xeon).", "r²SCAN single point with independent-particle optics (3 atoms, 8×8×8 k-mesh, 35 bands, k·p interpolation between the k-points): 19 s on 4 vCPUs (Intel Xeon).", "r²SCAN single point with independent-particle optics (3 atoms, 8×8×8 k-mesh, 1 k-point for the optics, 11 empty bands): 9 s on 4 vCPUs (Intel Xeon).", "Together these used 4.3 vCPU-minutes."]}}